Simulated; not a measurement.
{"formula": "HfMo2", "space_group": "Fd-3m", "property": "relaxed structure and ground state", "method": {"name": "RPBE", "program": "dft", "in_general": "The crystal is relaxed with density functional theory in a plane-wave PAW code, using RPBE, a GGA functional, with spin. DFT starts from a learned potential's guess (PET-MAD or PET-OMat) where that lies near the starting structure, and from the starting structure too where the guess goes far. A few collinear magnetic orders are tried wherever a moment survives, and the relaxation keeps the starting symmetry unless such an order lowers it. All this is at 0 K, for perfectly ordered crystals, without zero-point energy, spin–orbit coupling, a Hubbard U or long-range dispersion forces."}, "structure": {"origin_choice": 2, "cell": {"a": 7.617}, "sites": [["Hf", "8a", 0.125, 0.125, 0.125], ["Mo", "16d", 0.5, 0.5, 0.5]], "relaxed_in": "RPBE", "starting_structure": "a measured one from the Crystallography Open Database", "before_relaxation": {"space_group": "Fd-3m", "origin_choice": 2, "cell": {"a": 7.545}, "sites": [["Hf", "8a", 0.125, 0.125, 0.125], ["Mo", "16d", 0.5, 0.5, 0.5]]}}, "values": {"volume_Å3_per_atom": 18.41, "density_g_per_cm3": 11.13, "formation_energy_eV_per_atom": -0.168, "band_gap_eV": 0.0, "magnetic_order": "none"}, "measured": ["Measured at an unlisted temperature: a = 7.545 Å (Rapp, Journal of the Less-Common Metals 21, 27, 1970; COD 1522747). The relaxed volume is 2.9% larger."], "notes_on_the_results": {"notes": ["Relaxed HfMo₂: space group Fd-3m, 6 atoms in the primitive cell, 18.41 Å³ per atom, 11.13 g/cm³", "Neighbours: Hf has 12 Mo at 3.16 Å and 4 Hf at 3.30 Å. Mo has 6 Mo at 2.69 Å and 6 Hf at 3.16 Å [icosahedron].", "Formation energy: −0.168 eV per atom, from hcp Hf (space group P6_3/mmc) and bcc Mo (space group Im-3m).", "Magnetism: no moments. No lower state came from starting with parallel spins.", "Band gap (RPBE): none, so it is a metal. The density of states at the Fermi level, averaged over about 0.1 eV, is 0.52 per eV per atom."]}, "run_times": {"this_calculation": ["RPBE single point, 5 runs (6 atoms): from 5 s (7×7×7 k-mesh, light settings) to 9 s (9×9×9 k-mesh) on 4 vCPUs, summing to 34 s.", "RPBE relaxation (6 atoms, 7×7×7 k-mesh, 5 steps): 13 s on 4 vCPUs (AMD EPYC).", "RPBE single point with band energies (6 atoms, 432 k-points, bands at 72 k-points): 8 s on 4 vCPUs (AMD EPYC).", "Together these used 3.7 vCPU-minutes."]}}